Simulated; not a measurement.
{"formula": "Sr3TiNb4O15", "space_group": "Pc", "property": "relaxed structure and formation energy", "method": {"name": "r²SCAN", "program": "dft", "known_error": "On oxides and halides in our tests, it missed measured formation enthalpies by 0.07 eV per atom and volumes by 1% on average. Its competing phases and elements may have used any of our builds. Put on one zero, their energies agreed within 0.13 meV per atom in nine of ten, but about one magnetic run in fifty ended in another state."}, "notes": ["A learned potential took the relaxation's first steps, and DFT finished it. No distortion of lower symmetry was looked for, except any that an order of spins or orbitals brings, so the crystal may be unstable against one.", "The hull is built from a list of measured and predicted phases of these elements, in the same method. Most of those were relaxed by a learned potential and then loosely by DFT, which in a few left the potential's cell as it was.", "In our tests the cohesive energies of 22 transition metals missed by 0.4 eV per atom on average, and a compound carries its elements' errors in proportion.", "A label such as Sr1 counts that element's sites, in the structure's order.", "The gap in r²SCAN is typically 20 to 30% too narrow, by our tests."], "structure": {"cell": {"a": 3.905, "b": 12.537, "c": 12.615, "beta": 90.23}, "sites": [["Sr", "2a", 0, 0.0315, 0], ["Sr", "2a", 0.0019, 0.3797, 0.6552], ["Sr", "2a", 0.9956, 0.2488, 0.369], ["Ti", "2a", 0.5103, 0.1769, 0.5719], ["Nb", "2a", 0.4892, 0.3318, 0.15], ["Nb", "2a", 0.4926, 0.0407, 0.276], ["Nb", "2a", 0.4937, 0.465, 0.4369], ["Nb", "2a", 0.5223, 0.2418, 0.8649], ["O", "2a", 0.4902, 0.1115, 0.4403], ["O", "2a", 0.4875, 0.4041, 0.8676], ["O", "2a", 0.4918, 0.0205, 0.6411], ["O", "2a", 0.4906, 0.2472, 0.0307], ["O", "2a", 0.4913, 0.3172, 0.5192], ["O", "2a", 0.4919, 0.1857, 0.2399], ["O", "2a", 0.4924, 0.3826, 0.3141], ["O", "2a", 0.4926, 0.4745, 0.0974], ["O", "2a", 0.4927, 0.0875, 0.8772], ["O", "2a", 0.4934, 0.2534, 0.7164], ["O", "2a", 0.9895, 0.1735, 0.5767], ["O", "2a", 0.9919, 0.0431, 0.3016], ["O", "2a", 0.9918, 0.3296, 0.176], ["O", "2a", 0.9921, 0.4504, 0.4597], ["O", "2a", 0.9971, 0.2425, 0.876]], "relaxed_in": "r²SCAN", "before_relaxation": {"source": "a calculated one from the Alexandria database", "space_group": "Pc", "cell": {"a": 3.953, "b": 12.75, "c": 12.828, "beta": 90.27}, "sites": [["Sr", "2a", 0, 0.0251, 0], ["Sr", "2a", 0.0023, 0.3767, 0.6539], ["Sr", "2a", 0.9961, 0.2499, 0.369], ["Ti", "2a", 0.5125, 0.1786, 0.573], ["Nb", "2a", 0.4912, 0.3335, 0.1521], ["Nb", "2a", 0.4916, 0.0412, 0.2771], ["Nb", "2a", 0.4925, 0.4658, 0.4386], ["Nb", "2a", 0.5239, 0.2404, 0.8669], ["O", "2a", 0.4882, 0.1123, 0.4439], ["O", "2a", 0.4877, 0.404, 0.8714], ["O", "2a", 0.4901, 0.0204, 0.6436], ["O", "2a", 0.4898, 0.2515, 0.0322], ["O", "2a", 0.4903, 0.3165, 0.5229], ["O", "2a", 0.4907, 0.1855, 0.2421], ["O", "2a", 0.4914, 0.3819, 0.3174], ["O", "2a", 0.4915, 0.4755, 0.1004], ["O", "2a", 0.4921, 0.087, 0.8809], ["O", "2a", 0.4924, 0.2536, 0.7189], ["O", "2a", 0.9874, 0.1736, 0.5791], ["O", "2a", 0.9907, 0.0437, 0.3051], ["O", "2a", 0.9909, 0.3296, 0.1796], ["O", "2a", 0.9913, 0.449, 0.4627], ["O", "2a", 0.9974, 0.2427, 0.8777]]}}, "values": {"formation_energy_eV_per_atom": -3.162, "energy_above_hull_meV_per_atom": 39, "cohesive_energy_eV_per_atom": 6.57, "band_gap_eV": 2.68, "gap_is_direct": false, "least_direct_gap_eV": 3.16, "density_g_per_cm3": 4.96, "volume_Å3_per_atom": 13.42, "magnetic_order": "none", "dimensions_of_bonding": 3, "is_polar": true, "nearest_neighbours_Å": {"Nb–O": 1.84, "Ti–O": 1.85, "Sr–O": 2.57}, "neighbours": {"Sr1": "11 O at 2.57 to 3.38 Å and 2 Ti at 3.36 and 3.41 Å [1 more O at 3.81 Å]", "Sr2": "11 O (8 at 2.60 to 2.80 and 3 at 3.27 to 3.37 Å) and 2 Ti at 3.35 and 3.40 Å [1 more O at 3.65 Å]", "Sr3": "12 O at 2.64 to 2.87 Å [SrO₁₂ cuboctahedron]", "Ti": "6 O at 1.85 to 2.15 Å [TiO₆ octahedron, uneven bonds, angles 83 to 95°]", "Nb1, Nb2 and Nb3": "6 O at 1.84 to 2.26 Å [NbO₆ octahedron, uneven bonds, angles 75 to 105°]", "Nb4": "6 O at 1.86 to 2.10 Å [NbO₆ octahedron, uneven bonds, angles 82 to 99°]", "O1 and O5": "1 Ti at 1.85 to 1.88 Å, 1 Nb at 2.12 to 2.26 Å (Ti–O–Nb 171 to 176°) and 4 Sr at 2.69 to 2.87 Å", "O2 and O15": "2 Nb at 1.86 to 2.06 Å (153 to 172° apart) and 2 Sr at 3.07 to 3.37 Å", "O3 and O10": "1 Nb at 1.87 to 1.88 Å, 1 Ti at 2.06 to 2.15 Å (Nb–O–Ti 138 to 147°) and 2 Sr at 2.60 to 2.75 Å", "O4": "2 Nb at 1.84 and 2.10 Å (147° apart) and 2 Sr at 3.34 and 3.38 Å", "O6 and O7": "2 Nb (1 at 1.86 to 1.87 and 1 at 2.15 to 2.17 Å) (162 to 163° apart) and 2 Sr at 2.66 to 2.67 Å", "O8": "2 Nb at 1.91 and 2.16 Å (131° apart) and 2 Sr at 2.75 and 2.80 Å", "O9, O12 and O14": "2 Nb at 1.94 to 2.05 Å (137 to 161° apart) and 2 Sr at 2.57 to 2.77 Å", "O11": "2 Ti at 1.87 and 2.04 Å (176° apart) and 3 Sr (1 at 2.75, 1 at 2.77 and 1 at 2.79 Å)", "O13": "2 Nb at 1.97 and 1.99 Å (161° apart) and 1 Sr at 2.64 Å"}, "shortest_distances_of_other_pairs_Å": {"Sr–Ti": 3.32, "Sr–Nb": 3.44, "Nb–Nb": 3.7, "Ti–Nb": 3.75, "Sr–Sr": 3.88, "Ti–Ti": 3.9}, "lowest_mixture_of_other_formulas": [{"formula": "SrNb2O6", "space_group": "P2_1/c", "share_of_atoms": 0.783, "formation_energy_eV_per_atom": -3.131, "structure_is_from": "the Materials Project"}, {"formula": "SrTiO3", "space_group": "I4/mcm", "share_of_atoms": 0.217, "formation_energy_eV_per_atom": -3.454, "structure_is_from": "the Materials Project"}], "energy_above_that_mixture_meV_per_atom": 39}, "notes_on_the_results": {"notes": ["Through their 11 O, Sr1 and Sr2 each share faces with 3 Sr, 2 Ti and 4 Nb, and corners with 4 Sr and 4 Nb. Through its 12 O, Sr3 shares faces with 4 Sr, 2 Ti and 6 Nb, and corners with 4 Sr. Through its 6 O, Ti shares faces with 6 Sr, and corners with 2 Ti (Ti–O–Ti 176°) and 4 Nb. Through its 6 O, each Nb shares faces with 2 to 4 Sr, and corners with 0 to 4 Sr, 0 to 2 Ti and 4 to 6 Nb (Nb–O–Nb 131 to 172°).", "The formation energy is relative to fcc Sr (ferromagnetic in r²SCAN, unlike the real metal; the moments lower that metal by about 8 meV per Sr atom), ω-Ti (lower in r²SCAN than its usual form), bcc Nb and O₂ molecules.", "No moments survive from a start with parallel spins.", "The band gap is indirect, from the zone-boundary point k = (0.5, 0.5, 0) to Γ. The least direct gap lies at Γ. Here k is in the reciprocal axes of the conventional cell."]}, "run_times": {"relaxation_and_ground_state": ["The learned potential PET-MAD, first guess at the structure, which DFT may not use (46 atoms): 11 s on 4 vCPUs (Intel Xeon).", "r²SCAN single point (46 atoms, 20 k-points, spin-polarised): 18 s on 16 vCPUs (AMD EPYC).", "r²SCAN relaxation, 2 runs (46 atoms): 89 s (84 k-points, 2 steps) and 90 s (20 k-points, 10 steps) on 16 vCPUs (Intel Xeon).", "r²SCAN single point with band energies, 2 runs (46 atoms, 20 k-points): 43 s (bands at 19 k-points) and 93 s (bands at 53 k-points) on 16 vCPUs (Intel Xeon).", "Together these used 90 vCPU-minutes."]}}